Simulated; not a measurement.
{"formula": "K3Np2PuTe6", "space_group": "C2/m", "property": "effective masses", "method": {"name": "r²SCAN+rVV10 without spin–orbit coupling or phonons, as the bare bands' conductivity masses, averaged over each edge's carriers at 300 K", "program": "The DFT code and BoltzTraP2 26.3.1", "known_error": "We have no test on magnets or on bands as narrow as its electrons', whose masses depend strongly on the functional, and whose real carriers often hop as small polarons."}, "notes": ["A carrier's mass is the harmonic mean over directions.", "The distance to the next band is the least at one k-point, among the states within 0.1 eV of the edge.", "A density-of-states mass is that of one band with both spins which would hold as many carriers.", "The moments are held in their order, which a real crystal may have lost at 300 K. Another order, even of nearly the same energy, can halve or double a heavy mass.", "Values are capped at 50 mₑ. A heavier mass is only rough, and the interpolation's noise can make it far too light.", "In reality an actinide's 5f bands are much changed by spin–orbit coupling and by correlation, which are left out, so the figures for any edge that is made of them are only a rough guide.", "Coordinates of k are in the reciprocal axes of the conventional cell.", "The remaining notes are on the crystal's structure and ground state.", "A partly filled 5f shell has several states in r²SCAN, and a calculation can end in one that is up to 0.1 eV per atom above the lowest, with another gap and another ranking of the magnetic orders.", "The ground state's moments on neptunium and plutonium are the spins alone, without the orbital moments that spin–orbit coupling brings. The real moments on neptunium and plutonium, and their order, may be quite different, or they may vanish.", "The ground state's two gaps alone don't show whether spin–orbit coupling has inverted the bands.", "With moments on an open 5f shell, the gap in r²SCAN+rVV10 was typically one to two thirds of HSE06's in our tests, both without spin–orbit coupling, which may narrow them.", "With spin–orbit coupling a gap in r²SCAN+rVV10 is usually too narrow, unless the bands are inverted, so it needn't be nearer the real one than the gap without.", "r²SCAN+rVV10 can choose the wrong magnetic order, or give one to a crystal that really has none."], "caution": "Some of these results are doubtful; see the notes after them.", "values": {"electron_mass_mₑ": 6.4, "electron_masses_by_direction_mₑ": {"along b": 3.1, "at 3° from a": 7.5, "at 3° from the normal to the ab plane": "over 50"}, "electron_density_of_states_mass_mₑ": 9.8, "effective_density_of_conduction_states_at_300_K_per_cm3": 7.7e+20, "conduction_bottom_at": "near k = (0.02, 0.75, −0.48)", "distance_to_the_next_conduction_band_of_its_spin_eV": 0.0, "distance_to_the_conduction_bottom_of_the_other_spin_eV": 0.87, "hole_mass_mₑ": 1.5, "hole_masses_by_direction_mₑ": {"along b": 0.81, "at 2° from a": 1.6, "at 2° from the normal to the ab plane": 16}, "hole_density_of_states_mass_mₑ": 1.9, "effective_density_of_valence_states_at_300_K_per_cm3": 6.4e+19, "valence_top_at": "Γ", "distance_to_the_next_valence_band_of_its_spin_eV": 0.01, "distance_to_the_valence_top_of_the_other_spin_eV": 0.85}, "structure": {"cell": {"a": 7.942, "b": 13.736, "c": 8.487, "beta": 108.17}, "sites": [["K", "2a", 0, 0, 0], ["K", "4g", 0, 0.3328, 0], ["Np", "4h", 0, 0.1665, 0.5], ["Pu", "2d", 0, 0.5, 0.5], ["Te", "4i", 0.2391, 0, 0.7161], ["Te", "8j", 0.2381, 0.3337, 0.7156]], "relaxed_in": "r²SCAN+rVV10", "starting_structure": "a calculated one from the Alexandria database"}, "ground_state": {"method": "r²SCAN+rVV10", "program": "dft", "energy_above_hull_meV_per_atom": 0, "magnetic_order": "ferromagnetic"}, "notes_on_the_results": {"notes": ["Spin–orbit coupling, which is left out, takes much of r²SCAN+rVV10's gap, so the real masses may be far from these, and even several times lighter.", "Electrons, whose edge lies at a point near k = (0.02, 0.75, −0.48): 3.10 mₑ along b, 7.47 at 3° from a and 110 at 3° from the normal to the ab plane, with a harmonic mean of 6.45. Their density-of-states mass, that of one band with both spins which would hold as many carriers as all their valleys do, is 9.83 mₑ. At the edge's own wavevector, the next band of its spin lies 0.06 eV higher. Among the states within 0.1 eV of the edge, that vertical distance falls to zero. The other spin's edge lies about 0.87 eV higher.", "HSE06 puts the conduction bottom at zone-boundary point k = (0.5, 0.5, −0.5), so the electrons' masses may differ from these.", "The gap of these bands, 0.61 eV, is well under HSE06's, 1.46, so their edges may be other states than the real ones, or have other shapes."]}, "run_times": {"this_property": ["r²SCAN+rVV10 single point with band energies, 6 runs (12 atoms, 144 k-points, spin-polarised): from 11 min (bands at 1 k-point) to 17 min (bands at 320 k-points) on 16 vCPUs (Intel Xeon), summing to 84 min.", "BoltzTraP2, band interpolation and Boltzmann transport (12 atoms, 8 bands, 556 irreducible k-points): 4 s on 4 vCPUs (AMD EPYC).", "Together these used 22 vCPU-hours."]}}